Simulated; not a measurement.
{"formula": "Rb3Pt2O4", "space_group": "Cmcm", "property": "relaxed structure and formation energy", "method": {"name": "r²SCAN", "program": "dft", "known_error": "On oxides and halides in our tests, it missed measured formation enthalpies by 0.07 eV per atom and volumes by 1% on average. Its competing phases and elements may have used any of our builds. Put on one zero, their energies agreed within 0.13 meV per atom in nine of ten, but about one magnetic run in fifty ended in another state."}, "notes": ["A learned potential took the relaxation's first steps, and DFT finished it. No distortion of lower symmetry was looked for, except any that an order of spins or orbitals brings, so the crystal may be unstable against one.", "The values with spin–orbit coupling rest on a further run, with no atom moved and the spins started along c. All the others leave it out.", "The hull is built from a list of measured and predicted phases of these elements, in the same method. Most of those were relaxed by a learned potential and then loosely by DFT, which in a few left the potential's cell as it was.", "In our tests the cohesive energies of 22 transition metals missed by 0.4 eV per atom on average, and a compound carries its elements' errors in proportion.", "A label such as Rb1 counts that element's sites, in the structure's order.", "The formation energy is relative to bcc Rb, fcc Pt and O₂ molecules.", "Our list of phases has no other structure of this formula, so none was compared.", "Its two gaps alone don't show whether spin–orbit coupling has inverted the bands.", "With spin–orbit coupling a gap in r²SCAN is usually too narrow, unless the bands are inverted, so it needn't be nearer the real one than the gap without.", "r²SCAN can choose the wrong magnetic order, or give one to a crystal that really has none."], "caution": "Some of these results are doubtful; see the notes after them.", "structure": {"cell": {"a": 6.24, "b": 9.782, "c": 11.692}, "sites": [["Rb", "4c", 0, 0.2827, 0.25], ["Rb", "8f", 0, 0.3516, 0.5707], ["Pt", "4a", 0, 0, 0], ["Pt", "4c", 0, 0.9245, 0.25], ["O", "16h", 0.2023, 0.0785, 0.6153]], "relaxed_in": "r²SCAN", "before_relaxation": {"source": "a calculated one from the Open Quantum Materials Database", "space_group": "Cmcm", "cell": {"a": 6.253, "b": 9.733, "c": 11.809}, "sites": [["Rb", "4c", 0, 0.2821, 0.25], ["Rb", "8f", 0, 0.3505, 0.5709], ["Pt", "4a", 0, 0, 0], ["Pt", "4c", 0, 0.9252, 0.25], ["O", "16h", 0.2044, 0.0781, 0.616]]}}, "values": {"formation_energy_eV_per_atom": -1.184, "energy_above_hull_meV_per_atom": 0, "cohesive_energy_eV_per_atom": 3.96, "band_gap_eV": 0.3, "gap_is_direct": false, "least_direct_gap_eV": 0.38, "density_g_per_cm3": 6.61, "volume_Å3_per_atom": 19.82, "magnetic_order": "antiferromagnetic", "kind_of_order_is_decided_in_this_method": true, "net_moment_μB_per_formula_unit": 0.0, "formation_energy_with_spin_orbit_eV_per_atom": -1.189, "band_gap_with_spin_orbit_eV": 0.17, "dimensions_of_bonding": 3, "is_polar": false, "nearest_neighbours_Å": {"Pt–O": 2.0, "Rb–O": 2.79}, "neighbours": {"Rb1": "4 O at 2.79 Å [RbO₄, all to one side, with angles of 69, 84 and 122°]", "Rb2": "6 O (4 at 2.94 and 2 at 3.00 Å)", "Pt1": "4 O at 2.00 Å [PtO₄ square, angles 78 to 102°]", "Pt2": "4 O at 2.02 Å [PtO₄ square, angles 77 to 103°]", "O": "2 Pt at 2.00 and 2.02 Å (97° apart) and 4 Rb (1 at 2.79, 2 at 2.94 and 1 at 3.00 Å)"}, "shortest_distances_of_other_pairs_Å": {"Pt–Pt": 3.01, "Rb–Rb": 3.34, "Rb–Pt": 3.41}, "lowest_mixture_of_other_formulas": [{"formula": "Rb2PtO2", "space_group": "I4/mmm", "share_of_atoms": 0.556, "formation_energy_eV_per_atom": -1.165, "structure_is_by_analogy": true}, {"formula": "RbPtO2", "space_group": "Cmcm", "share_of_atoms": 0.444, "formation_energy_eV_per_atom": -1.048, "structure_is_from": "Alexandria"}], "energy_above_that_mixture_meV_per_atom": -71}, "notes_on_the_results": {"notes": ["Through its 4 O, each Pt shares edges with 2 Pt. That count leaves out Rb.", "The relaxed crystal is itself among the listed phases, one built by analogy with a form of K₃Pt₂O₄.", "The band gap is indirect, from Γ to a point near k = (0.29, 1, 0.5). The least direct gap lies at the zone-boundary point k = (0, 0, 0.5). Here k is in the reciprocal axes of the conventional cell.", "In r²SCAN, a gap as narrow as this crystal's is often half the real one, or less."]}, "run_times": {"relaxation_and_ground_state": ["The learned potential PET-MAD, first guess at the structure, which DFT may not use (18 atoms): 13 s on 4 vCPUs (AMD EPYC).", "r²SCAN single point, 2 runs (18 atoms): 16 s (108 k-points, light settings) and 22 s (24 k-points, spin-polarised) on 4 vCPUs (Intel Xeon).", "r²SCAN single point, 13 runs (spin-polarised): from 9 s (18 atoms, 108 k-points, light settings) to 67 s (36 atoms, 54 k-points, light settings) on 16 vCPUs, summing to 5.6 min.", "r²SCAN relaxation, 2 runs (18 atoms, 120 k-points, spin-polarised): 15 s (5 steps) and 23 s (7 steps) on 16 vCPUs (AMD EPYC).", "r²SCAN single point with band energies, 5 runs (18 atoms, spin-polarised): from 13 s (48 k-points, bands at 12 k-points) to 44 s (120 k-points, bands at 114 k-points) on 16 vCPUs, summing to 2.4 min.", "r²SCAN+SOC single point with band energies, 2 runs (18 atoms, 48 k-points): 20 s (with a search for the band edges over many further k-points) and 45 s (bands at 12 k-points) on 16 vCPUs.", "Together these used 2.6 vCPU-hours."]}}